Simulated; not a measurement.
{"formula": "TiV2Rh", "space_group": "F-43m", "property": "Bader charges", "method": {"name": "r²SCAN, with Bader's analysis of the density", "program": "our DFT code", "known_error": "In our tests on over 100 crystals, our DFT code's and VASP's mean charges of an element differed by 0.01 e in the median, and by about 0.3 e at most, in perchlorates, where our DFT code's match a calculation with all the electrons."}, "notes": ["Sites are numbered by element in the order of the structure's list, and are given only where an element's atoms differ by 0.05 e or more.", "A Bader charge is not an oxidation state: in a salt it's usually smaller, and in an alloy it also counts how the atoms share the space.", "Our own script averages the atoms' charges, and gives any maximum of the density on a bond between two like atoms of a non-metal or metalloid to those atoms.", "Electrons between the atoms, as in an electride, count as an atom's unless the density has a maximum there.", "The remaining notes are on the crystal's structure and ground state.", "r²SCAN can give a metal moments that are too large, or that the real one lacks, and can choose the wrong order."], "structure": {"cell": {"a": 6.095}, "sites": [["Ti", "4a", 0, 0, 0], ["V", "4b", 0.5, 0.5, 0.5], ["V", "4c", 0.25, 0.25, 0.25], ["Rh", "4d", 0.75, 0.75, 0.75]], "relaxed_in": "r²SCAN", "starting_structure": "a calculated one from the Open Quantum Materials Database"}, "values": {"mean_charges_e": {"Ti": 1.22, "V": 0.45, "Rh": -2.12}, "charges_of_unlike_sites_e": {"V1": 0.66, "V2": 0.24}, "mean_basin_volumes_Å3": {"Ti": 10.0, "V": 12.3, "Rh": 22.0}}, "ground_state": {"method": "r²SCAN", "program": "our DFT code", "energy_above_hull_meV_per_atom": 67, "magnetic_order": "ferrimagnetic"}, "run_times": {"this_property": ["Our DFT code, r²SCAN single point with Bader charges (4 atoms, 16×16×16 k-mesh, spin-polarised): 72 s on 4 vCPUs (Intel Xeon)."]}}